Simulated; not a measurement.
{"formula": "LiYF4", "space_group": "I4_1/a", "property": "the elastic constants, and the bulk, shear and Young's moduli", "method": {"name": "small strains, starting from the crystal as relaxed in revPBE", "program": "our DFT code", "run_in": "revPBE", "as_run": ["Our DFT code strained the relaxed crystal, in revPBE."], "in_general": "The cell is strained slightly along each independent direction, its atoms are relaxed, and the elastic constants are read from the stresses, in the ground state's own method and magnetic order. The moduli are Hill's means for a dense polycrystal at 0 K. They say how a perfect crystal gives at first, and nothing of when it yields or breaks. Our DFT code, VASP or ABINIT gives the forces and stresses, and our own scripts fit the constants to them. Outside our DFT code they also relax the atoms, and they correct VASP's stress for its cutoff."}, "notes": ["Our DFT code strained the relaxed crystal, in revPBE."], "values": {"bulk_modulus_in_GPa": 70, "shear_modulus_in_GPa": 31, "Young's_modulus_in_GPa": 81}, "structure": {"origin_choice": 2, "cell": {"a": 5.303, "c": 10.934}, "sites": [["Li", "4a", 0, 0.25, 0.125], ["Y", "4b", 0, 0.25, 0.625], ["F", "16f", 0.1678, 0.0345, 0.7947]], "relaxed_in": "revPBE", "starting_structure": "a measured one from the Crystallography Open Database"}, "notes_on_the_results": {"notes": ["Elastic constants in GPa (atoms relaxed under strains of about 1%, x along a and y in the plane of a and b): C₁₁ = 109, C₁₂ = 42.5, C₁₃ = 49.0, C₃₃ = 134, C₄₄ = 33.7, C₆₆ = 23.3, C₁₆ = 9.0.", "A polycrystal, by Hill's mean: bulk modulus 69.9 GPa, shear modulus 31.0 GPa, Young's modulus 81.0 GPa, Poisson's ratio 0.31."]}, "run_times": {"this_calculation": ["Our DFT code, revPBE relaxation in a fixed cell for the elastic constants, 3 runs (12 atoms, 128 k-points): from 3 s (1 step) to 17 s (5 steps) on 4 vCPUs (AMD EPYC), summing to 37 s.", "Our DFT code, revPBE relaxation in a fixed cell for the elastic constants, 2 runs (12 atoms, 128 k-points): 19 s (5 steps) and 20 s (6 steps) on 16 vCPUs (AMD EPYC).", "Together these used 13 vCPU-minutes."]}}